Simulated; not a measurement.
{"formula": "SrAl2Cl8", "space_group": "P2/c", "property": "lattice thermal conductivity", "of": {"temperature_K": 300}, "method": {"name": "the phonons' Boltzmann equation with three-phonon, four-phonon and isotope scattering, and wave-like tunnelling between branches, on forces from r²SCAN+rVV10", "program": "The DFT code, phono3py 4.13 and FourPhonon 1.3, with our own scripts for the force constants", "known_error": "Our test against measurement left out runs that failed such a check."}, "notes": ["The crystal is taken as perfectly ordered, and any mixing of its elements on one kind of site, as in a solid solution, would usually lower the conductivity, and greatly if their masses differ widely.", "An element's sites are numbered in the order in which the structure lists them.", "Wavevectors q are in the reciprocal axes of the conventional cell.", "The remaining notes are on the crystal's structure and ground state.", "The gap of a halide in r²SCAN+rVV10 is typically 25 to 35% too narrow, by our tests."], "caution": "Some of these results are doubtful; see the notes after them.", "structure": {"cell": {"a": 6.709, "b": 6.959, "c": 12.832, "beta": 92.23}, "sites": [["Sr", "2e", 0, 0.1703, 0.25], ["Al", "4g", 0.182, 0.2564, 0.9139], ["Cl", "4g", 0.1222, 0.171, 0.6175], ["Cl", "4g", 0.2654, 0.4935, 0.3279], ["Cl", "4g", 0.235, 0.3273, 0.0754], ["Cl", "4g", 0.3521, 0.0107, 0.8676]], "relaxed_in": "r²SCAN+rVV10", "starting_structure": "a calculated one from the Materials Project"}, "values": {"conductivity_W_per_m_K": null}, "ground_state": {"method": "r²SCAN+rVV10", "program": "dft", "energy_above_hull_meV_per_atom": 0, "magnetic_order": "none"}, "notes_on_the_results": {"notes": ["The conductivity isn't settled, since much of the heat would pass by tunnelling between modes, which this method overestimates in a crystal of weakly bound layers, chains or molecules.", "The solution itself came to 0.63 W/(m K), as a mean over directions. That and the figures below may be far off, and count as no values. The force constants were fitted to the forces in 70 randomly displaced supercells, with Born charges found by perturbation theory with r²SCAN.", "By direction, the solution came to 0.33 W/(m K) along a, 0.84 along b and 0.72 along c. The lowest isn't settled, since much of it is tunnelling between modes, which this method overestimates across weakly bound layers or chains.", "The heat capacity is 1.37 MJ/(m³ K). In displacements as large as classical thermal motion's, the cubic forces are 20% of the harmonic ones. The strongest bonds set that figure, which says little of a loosely held atom. Over all the modes, most of which carry little heat, the phonons' widths are on average 4.7% of their frequencies. Four-phonon collisions make 20% of the scattering of those that carry the heat.", "Half of the heat is carried by phonons below 29 cm⁻¹, and nine tenths below 104, in a spectrum that reaches 542 and whose widest gap runs from 217 to 346. Half is carried by free paths of over 8.4 nm, in modes that hold 0.92% of the heat capacity. Half is carried by phonons that are faster than 1.7 km/s, and half by those that live longer than 4.5 ps. These medians follow whichever modes still carry the heat, so more scattering can raise them.", "By frequency, in steps of 20 cm⁻¹ from zero, the shares of the heat are 29, 42, 10, 5, 3, 2, 2, 1, 1 and 0%, with 5% above 200. By branch, counted from the lowest at each wavevector, the first 6 carry 23, 25, 22, 5, 4 and 2%, and the other 60 together 20%.", "These are the 8 modes with the largest shares of the heat on this mesh of 315 wavevectors, each with its number of equivalent wavevectors, its frequency, speed and lifetime, and their joint share: branch 3 at q = (0, 1/7, 0), ×2, 29 cm⁻¹, 4.0 km/s, 10 ps, 3.6%; branch 3 at q = (1/9, 1/7, 0), ×4, 29 cm⁻¹, 3.7 km/s, 7.1 ps, 3.4%; branch 3 at q = (0, 0, 1/5), ×2, 20 cm⁻¹, 3.5 km/s, 12 ps, 2.4%; branch 3 at q = (1/9, 0, 0), ×2, 14 cm⁻¹, 2.6 km/s, 18 ps, 2.1%; branch 2 at q = (1/9, 0, 0), ×2, 8 cm⁻¹, 1.7 km/s, 40 ps, 2.0%; branch 2 at q = (0, 0, 1/5), ×2, 10 cm⁻¹, 1.9 km/s, 34 ps, 1.9%; branch 2 at q = (0, 1/7, 1/5), ×4, 19 cm⁻¹, 2.1 km/s, 12 ps, 1.8%; branch 2 at q = (0, 1/7, 0), ×2, 14 cm⁻¹, 2.1 km/s, 18 ps, 1.8%. The modes nearest Γ also stand for the longer waves that the mesh misses, so their shares, and those of the lowest frequencies, depend on the mesh. The four-phonon rates are sampled at random, so the lifetime and share of a mode that is scattered mostly that way can be far off.", "It would be 22% higher without four-phonon scattering, the same with one isotope of each element, and the same by relaxation times, which treat every collision as resisting the flow. Tunnelling between modes gives 31% of it, or 0.19 W/(m K), which is left out of the shares of the heat above. Our own correction for the longest sound waves, which phono3py's mesh samples poorly, gives 10% of the conductivity. In grains of 100 nm, whose walls scatter every phonon, it is 0.56 W/(m K), or 89% as much. That includes 0.19 W/(m K) of tunnelling, which was calculated again with the walls' scattering added to the modes' widths. Of the heat in those grains, tunnelling aside, half is carried below 31 cm⁻¹ and nine tenths below 115, and the lowest three branches carry 65%. Tunnelling isn't calculated again for the mean values without four-phonon scattering and with one isotope of each element, but is held at 0.19 W/(m K).", "By the fitted force constants, the lowest optical mode at Γ is 36 cm⁻¹, with 74% of its kinetic energy on Cl (33% on Cl2 and 17% on Cl4) and 20% on Sr; and the lowest mode of the waves that double the cell, at q = (1/2, 0, 0), is 19 cm⁻¹, moving the atoms mostly along b, with 64% of its kinetic energy on Cl (17% on Cl2 and 17% on Cl4), 24% on Sr and 12% on Al. Under 40 cm⁻¹ the fit can be off by tens of cm⁻¹, and can hide a weak instability. A mode can be low because its atoms are heavy, so these shares needn't show which atom is held most loosely.", "At 300 K its phonons are strongly damped. Heat then also shifts their frequencies, which is left out, and can change the value by a third or more.", "A separate calculation of its harmonic spectrum, by frozen waves, found no imaginary mode at its own wavevectors."]}, "run_times": {"this_property": ["Drawing of randomly displaced supercells: 2 s on 4 vCPUs (AMD EPYC).", "r²SCAN+rVV10 single point, 74 runs: from 6 s (66 atoms, 2 k-points) to 29 s (110 atoms, 6 k-points) on 16 vCPUs, summing to 15 min.", "r²SCAN DFPT permittivity and Born charges with their ground state (22 atoms, 18 k-points, further k-points of its own for the field's response): 21 s on 16 vCPUs (AMD EPYC).", "phono3py and FourPhonon, phonon Boltzmann transport with three-phonon scattering and randomly sampled four-phonon processes, after a fit of force constants to given forces (22 atoms, 315 three-phonon q-points): 7.7 min on 16 vCPUs (AMD EPYC).", "Together these used 6.2 vCPU-hours."]}}